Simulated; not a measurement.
{"material": "amorphous Si₀.₉Nb₀.₁O₂.₀₅ on Si", "family": "amorphous insulators on silicon, germanium and other cubic channels", "design": {"channel": "Si", "host": "Si", "guest": "Nb", "share": 0.1, "nitrogen": 0}, "what": "one periodic stack of amorphous Si₀.₉Nb₀.₁O₂.₀₅ and Si(001), with two interfaces", "formula": "Nb4O100Si125", "method": "A stack is periodic, with two abrupt interfaces on Si(001), and has no native oxide, interlayer, hydrogen or fixed charge. The insulator has just enough extra anions to take the electrons of the faces' cut bonds. The insulator was melted and quenched between the faces by the learned potential PET-MAD, with every mass set to 25 u, under restraints that keep the channel whole, its back bonds free of anions, the anions apart and the film unpolarised. Then r²SCAN relaxed it for up to about eight steps at one k-point, with the channel's inner planes held, and lined up the two sides by the potentials at their atoms. The insulator's edges are medians over 6 cells of the glass alone, which PET-MAD quenched and r²SCAN relaxed. They are from PBE0 with 1/ε∞ of exact exchange, in one snapshot of PET-MAD's zero-point and 300 K vibrations. The channel's edges are HSE06's at r²SCAN's lattice, with the valence edge raised as spin–orbit coupling raises r²SCAN's. The code is our DFT code, but for the channel's lattice and spin–orbit shift and the glass's ε∞, which are VASP's.", "check_against_measurements": {"summary": "This method failed its check, against internal photoemission from one group on 12 channels and photoemission from seven groups on silicon. Between channels, a change in the insulator's conduction edge over the channel's valence edge was 0.68 eV off (root mean square), where 0.5 was allowed and predicting no change gives 0.70. A change of insulator was 0.69 eV off for electrons, against 0.64, and 0.87 for holes, against 0.92. Without silica, both were about twice as far off as predicting no change. Against internal photoemission, the conduction edges of insulators other than silica lay 0.5 eV too low on silicon, on average, and 0.5 eV too high on germanium. Barriers for holes were 0.7 eV too high on average, and Al₂O₃'s and HfO₂'s on silicon 0.9 to 2.3 eV too high. Nine of the alloy channels weren't compared, SiGe among them. The channel's gap, which the barrier for electrons subtracts, is unchecked, as are the density, the permittivity and the bonds.", "properties": {}}, "caveats": ["The potential feels no long-range field, and it sets where the ions near the interface end up, and so the interface's dipole. Melting eight pairs again in r²SCAN moved their mean barriers by up to 0.7 eV, and the standard errors leave that out.", "A stack has a gap if r²SCAN gives it over 0.3 eV at its one k-point. The others are averaged in, and the mean is unsound if they are the majority.", "By our own rule, a cell is partly crystallised if its cations' strongest Bragg peak is over half a perfect crystal's. Glassy ones have 0.15 to 0.4 of it, and some lie between.", "The hybrid's gaps of these glasses can miss those of real films by about 2 eV either way. Silica's is 9.9 eV against a measured 8.9 (Afanas'ev and Stesmans, 2000)."], "against_photoemission": "This very pair wasn't compared. In the check's SiO₂ on Si, the insulator's conduction edge over the channel's valence edge is 0.11 eV below the median of 3 series of measurements (whose values span 0.2 eV), and the barrier for holes is 1.13 eV above the median of 5 series of measurements (whose values span 0.5 eV). This design may miss by another amount.", "this_stack": {"electron_barrier_ev": 2.377, "hole_barrier_ev": 5.12, "r2scan_gap_at_one_k_point_ev": 0.78}, "mean_of_all_stacks": {"electron_barrier_ev": 2.1, "hole_barrier_ev": 5.392, "percent_with_a_gap": 60.0}, "partly_crystallised": false, "strongest_bragg_peak_of_the_cations": 0.207, "mean_atom_of_the_channel_faces": {"bonds_to_insulator_anions": 2.0, "bonds_to_insulator_cations": 0.0, "bonds_along_the_face": 0.0, "share_with_under_four_bonds": 0.0}, "largest_force_left_ev_angstrom": 0.034, "quench_ps": 13.8, "structure_from_learned_potential": {"lattice_angstrom": [[10.88, 0.0, 0.0], [0.0, 10.88, 0.0], [0.0, 0.0, 33.455]], "sites_fractional": [["Si", 0.9617, 0.9686, 0.4113], ["Si", 0.2779, 0.2843, 0.4072], ["Si", 0.9739, 0.4699, 0.3997], ["Si", 0.261, 0.774, 0.4119], ["Si", 0.4842, 0.9677, 0.4134], ["Si", 0.7667, 0.2741, 0.3985], ["Si", 0.4745, 0.5019, 0.3977], ["Si", 0.7712, 0.7455, 0.4044], ["Si", 0.1256, 0.3661, 0.3643], ["Si", 0.3799, 0.1213, 0.3725], ["Si", 0.1212, 0.8811, 0.3707], ["Si", 0.3551, 0.6369, 0.3634], ["Si", 0.6234, 0.3865, 0.3624], ["Si", 0.8732, 0.1176, 0.3661], ["Si", 0.6205, 0.8631, 0.3693], ["Si", 0.8794, 0.6205, 0.361], ["Si", 0.999, 0.2415, 0.3249], ["Si", 0.2496, 0.004, 0.3287], ["Si", 0.0069, 0.754, 0.3256], ["Si", 0.2431, 0.4989, 0.3242], ["Si", 0.499, 0.2468, 0.3268], ["Si", 0.7431, 0.9941, 0.3266], ["Si", 0.4968, 0.7491, 0.3253], ["Si", 0.7498, 0.5028, 0.3221], ["Si", 0.125, 0.125, 0.2846], ["Si", 0.375, 0.375, 0.2846], ["Si", 0.125, 0.625, 0.2846], ["Si", 0.375, 0.875, 0.2846], ["Si", 0.625, 0.125, 0.2846], ["Si", 0.875, 0.375, 0.2846], ["Si", 0.625, 0.625, 0.2846], ["Si", 0.875, 0.875, 0.2846], ["Si", 0.0, 0.0, 0.2439], ["Si", 0.25, 0.25, 0.2439], ["Si", 0.0, 0.5, 0.2439], ["Si", 0.25, 0.75, 0.2439], ["Si", 0.5, 0.0, 0.2439], ["Si", 0.75, 0.25, 0.2439], ["Si", 0.5, 0.5, 0.2439], ["Si", 0.75, 0.75, 0.2439], ["Si", 0.125, 0.375, 0.2033], ["Si", 0.375, 0.125, 0.2033], ["Si", 0.125, 0.875, 0.2033], ["Si", 0.375, 0.625, 0.2033], ["Si", 0.625, 0.375, 0.2033], ["Si", 0.875, 0.125, 0.2033], ["Si", 0.625, 0.875, 0.2033], ["Si", 0.875, 0.625, 0.2033], ["Si", 0.0, 0.25, 0.1626], ["Si", 0.25, 0.0, 0.1626], ["Si", 0.0, 0.75, 0.1626], ["Si", 0.25, 0.5, 0.1626], ["Si", 0.5, 0.25, 0.1626], ["Si", 0.75, 0.0, 0.1626], ["Si", 0.5, 0.75, 0.1626], ["Si", 0.75, 0.5, 0.1626], ["Si", 0.125, 0.125, 0.1219], ["Si", 0.375, 0.375, 0.1219], ["Si", 0.125, 0.625, 0.1219], ["Si", 0.375, 0.875, 0.1219], ["Si", 0.625, 0.125, 0.1219], ["Si", 0.875, 0.375, 0.1219], ["Si", 0.625, 0.625, 0.1219], ["Si", 0.875, 0.875, 0.1219], ["Si", 0.0055, 0.9939, 0.082], ["Si", 0.2566, 0.2454, 0.0817], ["Si", 0.0007, 0.5001, 0.0802], ["Si", 0.2496, 0.7482, 0.0793], ["Si", 0.5017, 0.0006, 0.0786], ["Si", 0.751, 0.2491, 0.0803], ["Si", 0.4969, 0.5011, 0.0825], ["Si", 0.7455, 0.7568, 0.0816], ["Si", 0.1327, 0.3698, 0.0422], ["Si", 0.3803, 0.128, 0.0368], ["Si", 0.1243, 0.8712, 0.0375], ["Si", 0.3734, 0.6183, 0.0392], ["Si", 0.6212, 0.3792, 0.0421], ["Si", 0.8828, 0.119, 0.0426], ["Si", 0.6265, 0.8775, 0.0361], ["Si", 0.8726, 0.6339, 0.0425], ["Si", 0.0316, 0.2212, 0.0042], ["Si", 0.233, 0.0176, 0.9987], ["Si", 0.9735, 0.7666, 0.9972], ["Si", 0.2683, 0.4703, 0.9982], ["Si", 0.4873, 0.28, 0.9971], ["Si", 0.7832, 0.9841, 0.9986], ["Si", 0.5161, 0.7241, 0.9994], ["Si", 0.725, 0.5298, 0.0054], ["Si", 0.1014, 0.22, 0.5468], ["O", 0.233, 0.2774, 0.4539], ["O", 0.6084, 0.2243, 0.7958], ["O", 0.9133, 0.3248, 0.6494], ["O", 0.3081, 0.6522, 0.8355], ["O", 0.7466, 0.0726, 0.9612], ["O", 0.7621, 0.0366, 0.8046], ["O", 0.2988, 0.8094, 0.8959], ["Si", 0.726, 0.532, 0.7201], ["O", 0.3601, 0.8905, 0.6927], ["Si", 0.7289, 0.1574, 0.7791], ["O", 0.0553, 0.0184, 0.8121], ["O", 0.2386, 0.9571, 0.6285], ["O", 0.5701, 0.2381, 0.9586], ["O", 0.881, 0.7598, 0.5595], ["Si", 0.8842, 0.3808, 0.9423], ["O", 0.4893, 0.5555, 0.6545], ["O", 0.8292, 0.8762, 0.7301], ["O", 0.5082, 0.314, 0.6461], ["O", 0.1001, 0.2123, 0.7681], ["O", 0.1892, 0.5176, 0.9597], ["O", 0.3931, 0.3341, 0.7774], ["O", 0.0094, 0.1791, 0.5107], ["Si", 0.3743, 0.9027, 0.6439], ["O", 0.9764, 0.4746, 0.919], ["Si", 0.699, 0.8117, 0.7408], ["O", 0.385, 0.3891, 0.411], ["O", 0.3113, 0.5646, 0.6021], ["O", 0.4807, 0.0564, 0.8437], ["O", 0.201, 0.316, 0.5299], ["Si", 0.0253, 0.8723, 0.8119], ["O", 0.1863, 0.7179, 0.4511], ["Si", 0.7317, 0.0632, 0.6172], ["O", 0.289, 0.957, 0.958], ["O", 0.3716, 0.4135, 0.7036], ["O", 0.6877, 0.809, 0.7888], ["O", 0.2203, 0.5083, 0.4857], ["O", 0.69, 0.2015, 0.4322], ["O", 0.9891, 0.3636, 0.7217], ["O", 0.1439, 0.7416, 0.6364], ["Si", 0.6457, 0.5588, 0.5501], ["O", 0.5982, 0.9099, 0.7217], ["O", 0.3752, 0.5765, 0.7616], ["O", 0.5987, 0.5192, 0.8995], ["O", 0.4912, 0.9497, 0.9142], ["O", 0.1757, 0.1089, 0.5685], ["O", 0.0289, 0.5752, 0.5796], ["O", 0.0187, 0.6897, 0.9578], ["Si", 0.8878, 0.8985, 0.5754], ["O", 0.2249, 0.9948, 0.7603], ["Si", 0.2183, 0.7242, 0.866], ["Si", 0.1629, 0.0981, 0.7908], ["O", 0.6245, 0.6265, 0.9867], ["O", 0.6179, 0.1533, 0.609], ["O", 0.8637, 0.8559, 0.4189], ["Si", 0.971, 0.8427, 0.7224], ["O", 0.9875, 0.422, 0.7977], ["O", 0.1877, 0.4379, 0.7552], ["Nb", 0.4418, 0.2057, 0.814], ["O", 0.0954, 0.1558, 0.6392], ["O", 0.7849, 0.0696, 0.4896], ["Si", 0.7512, 0.8991, 0.8219], ["Si", 0.6411, 0.0446, 0.7006], ["O", 0.8717, 0.3698, 0.4155], ["O", 0.6838, 0.6761, 0.7221], ["O", 0.7379, 0.6562, 0.4429], ["Si", 0.9733, 0.2225, 0.6211], ["Si", 0.5613, 0.354, 0.5045], ["O", 0.801, 0.4679, 0.9696], ["O", 0.3725, 0.8699, 0.4257], ["O", 0.4062, 0.7681, 0.6251], ["O", 0.0512, 0.9366, 0.6924], ["O", 0.2703, 0.1524, 0.8187], ["Si", 0.6289, 0.5798, 0.4648], ["Si", 0.41, 0.6581, 0.8003], ["O", 0.8894, 0.8499, 0.8302], ["Si", 0.2174, 0.1016, 0.616], ["O", 0.032, 0.8186, 0.7656], ["O", 0.1259, 0.8043, 0.839], ["Nb", 0.1468, 0.5824, 0.6195], ["O", 0.798, 0.5502, 0.5499], ["O", 0.6005, 0.4166, 0.5464], ["Si", 0.8388, 0.402, 0.7965], ["Si", 0.0389, 0.839, 0.6548], ["O", 0.9473, 0.969, 0.5372], ["Si", 0.6885, 0.1831, 0.9345], ["O", 0.7775, 0.4918, 0.7632], ["O", 0.6143, 0.4428, 0.7073], ["O", 0.9693, 0.74, 0.6856], ["O", 0.3768, 0.3747, 0.9828], ["O", 0.0765, 0.4927, 0.6605], ["O", 0.9749, 0.2891, 0.9656], ["Si", 0.9516, 0.4279, 0.6811], ["Si", 0.6572, 0.1189, 0.4705], ["O", 0.7627, 0.4288, 0.8371], ["Si", 0.3786, 0.8699, 0.9314], ["O", 0.8779, 0.8759, 0.9824], ["O", 0.8353, 0.2586, 0.7838], ["O", 0.6474, 0.1226, 0.8931], ["O", 0.5111, 0.5917, 0.4355], ["Si", 0.57, 0.0051, 0.8776], ["O", 0.729, 0.0118, 0.6628], ["O", 0.6423, 0.4303, 0.4706], ["O", 0.8369, 0.5191, 0.6872], ["O", 0.6654, 0.9008, 0.8613], ["O", 0.4749, 0.9964, 0.6287], ["O", 0.5613, 0.0144, 0.4536], ["Si", 0.9321, 0.057, 0.4987], ["Nb", 0.3819, 0.9337, 0.7477], ["Si", 0.0795, 0.5762, 0.9325], ["O", 0.1289, 0.1201, 0.9858], ["O", 0.0201, 0.291, 0.5802], ["O", 0.1392, 0.6275, 0.8919], ["O", 0.416, 0.3741, 0.4974], ["O", 0.4794, 0.3285, 0.8536], ["O", 0.3406, 0.179, 0.6248], ["O", 0.0321, 0.537, 0.4381], ["Si", 0.4473, 0.6292, 0.616], ["O", 0.8638, 0.131, 0.6094], ["Si", 0.2695, 0.3684, 0.4913], ["O", 0.7867, 0.2887, 0.9208], ["Si", 0.4904, 0.1581, 0.6385], ["O", 0.7514, 0.9466, 0.5863], ["Si", 0.3344, 0.4383, 0.7496], ["Si", 0.0681, 0.3558, 0.7625], ["Si", 0.1133, 0.6018, 0.4719], ["O", 0.5615, 0.6229, 0.5842], ["O", 0.4524, 0.0713, 0.7643], ["O", 0.9738, 0.8936, 0.6155], ["Si", 0.9268, 0.6269, 0.5471], ["O", 0.4401, 0.7661, 0.9598], ["O", 0.9955, 0.0123, 0.4567], ["O", 0.4182, 0.7992, 0.7829], ["O", 0.5244, 0.1233, 0.6865], ["Nb", 0.5939, 0.4643, 0.8519], ["O", 0.5333, 0.596, 0.8189], ["O", 0.5903, 0.2089, 0.5021], ["O", 0.0113, 0.6323, 0.5066], ["O", 0.6107, 0.6349, 0.5092], ["Si", 0.4973, 0.4228, 0.6773], ["O", 0.7204, 0.1209, 0.7325]]}, "structure_after_r2scan": {"lattice_angstrom": [[10.88, 0.0, 0.0], [0.0, 10.88, 0.0], [0.0, 0.0, 33.455]], "sites_fractional": [["Si", 0.9602, 0.9698, 0.4107], ["Si", 0.2793, 0.285, 0.4066], ["Si", 0.9738, 0.4717, 0.4], ["Si", 0.2614, 0.7773, 0.4118], ["Si", 0.4841, 0.9685, 0.4131], ["Si", 0.7676, 0.276, 0.3989], ["Si", 0.4732, 0.5034, 0.3979], ["Si", 0.7713, 0.747, 0.4039], ["Si", 0.1259, 0.3679, 0.3648], ["Si", 0.3807, 0.122, 0.3724], ["Si", 0.1208, 0.883, 0.3709], ["Si", 0.3547, 0.6386, 0.3637], ["Si", 0.6233, 0.3879, 0.3632], ["Si", 0.8722, 0.1193, 0.366], ["Si", 0.6201, 0.864, 0.3693], ["Si", 0.8793, 0.6212, 0.361], ["Si", 0.9996, 0.2427, 0.3249], ["Si", 0.2502, 0.0039, 0.3282], ["Si", 0.0071, 0.7542, 0.3255], ["Si", 0.2438, 0.4997, 0.3242], ["Si", 0.4998, 0.248, 0.3267], ["Si", 0.7436, 0.9946, 0.3264], ["Si", 0.497, 0.7492, 0.325], ["Si", 0.7498, 0.5024, 0.3222], ["Si", 0.125, 0.125, 0.2846], ["Si", 0.375, 0.375, 0.2846], ["Si", 0.125, 0.625, 0.2846], ["Si", 0.375, 0.875, 0.2846], ["Si", 0.625, 0.125, 0.2846], ["Si", 0.875, 0.375, 0.2846], ["Si", 0.625, 0.625, 0.2846], ["Si", 0.875, 0.875, 0.2846], ["Si", 0.0, 0.0, 0.2439], ["Si", 0.25, 0.25, 0.2439], ["Si", 0.0, 0.5, 0.2439], ["Si", 0.25, 0.75, 0.2439], ["Si", 0.5, 0.0, 0.2439], ["Si", 0.75, 0.25, 0.2439], ["Si", 0.5, 0.5, 0.2439], ["Si", 0.75, 0.75, 0.2439], ["Si", 0.125, 0.375, 0.2033], ["Si", 0.375, 0.125, 0.2033], ["Si", 0.125, 0.875, 0.2033], ["Si", 0.375, 0.625, 0.2033], ["Si", 0.625, 0.375, 0.2033], ["Si", 0.875, 0.125, 0.2033], ["Si", 0.625, 0.875, 0.2033], ["Si", 0.875, 0.625, 0.2033], ["Si", 0.0, 0.25, 0.1626], ["Si", 0.25, 0.0, 0.1626], ["Si", 0.0, 0.75, 0.1626], ["Si", 0.25, 0.5, 0.1626], ["Si", 0.5, 0.25, 0.1626], ["Si", 0.75, 0.0, 0.1626], ["Si", 0.5, 0.75, 0.1626], ["Si", 0.75, 0.5, 0.1626], ["Si", 0.125, 0.125, 0.1219], ["Si", 0.375, 0.375, 0.1219], ["Si", 0.125, 0.625, 0.1219], ["Si", 0.375, 0.875, 0.1219], ["Si", 0.625, 0.125, 0.1219], ["Si", 0.875, 0.375, 0.1219], ["Si", 0.625, 0.625, 0.1219], ["Si", 0.875, 0.875, 0.1219], ["Si", 0.0062, 0.9933, 0.0824], ["Si", 0.2565, 0.246, 0.0819], ["Si", 0.0011, 0.4998, 0.0807], ["Si", 0.25, 0.7478, 0.0798], ["Si", 0.502, 0.0005, 0.0792], ["Si", 0.7512, 0.2489, 0.0809], ["Si", 0.4972, 0.5007, 0.0825], ["Si", 0.7463, 0.756, 0.0818], ["Si", 0.1327, 0.3711, 0.0425], ["Si", 0.3813, 0.1282, 0.0376], ["Si", 0.1259, 0.871, 0.0378], ["Si", 0.3727, 0.6187, 0.0395], ["Si", 0.6229, 0.3788, 0.0424], ["Si", 0.8835, 0.1198, 0.0436], ["Si", 0.6263, 0.8777, 0.0368], ["Si", 0.8736, 0.6326, 0.043], ["Si", 0.0325, 0.2209, 0.0054], ["Si", 0.2345, 0.0185, 0.9997], ["Si", 0.9744, 0.7663, 0.9986], ["Si", 0.2695, 0.4703, 0.9988], ["Si", 0.4878, 0.2801, 0.9983], ["Si", 0.7845, 0.9839, 0.0005], ["Si", 0.5158, 0.7248, 0.0003], ["Si", 0.7248, 0.5308, 0.0061], ["Si", 0.1029, 0.2229, 0.5453], ["O", 0.2331, 0.2767, 0.4534], ["O", 0.6088, 0.2326, 0.7943], ["O", 0.9195, 0.3317, 0.648], ["O", 0.3059, 0.6588, 0.8352], ["O", 0.7468, 0.0726, 0.9631], ["O", 0.7596, 0.044, 0.8043], ["O", 0.296, 0.8116, 0.8968], ["Si", 0.7315, 0.5383, 0.7185], ["O", 0.3656, 0.8951, 0.6911], ["Si", 0.7291, 0.1642, 0.7781], ["O", 0.0584, 0.021, 0.8098], ["O", 0.244, 0.9633, 0.6273], ["O", 0.5691, 0.2361, 0.9596], ["O", 0.8792, 0.7587, 0.5614], ["Si", 0.8843, 0.3816, 0.9434], ["O", 0.49, 0.5653, 0.655], ["O", 0.8351, 0.8833, 0.7295], ["O", 0.5103, 0.3221, 0.6452], ["O", 0.1059, 0.219, 0.7679], ["O", 0.1921, 0.5184, 0.9599], ["O", 0.3881, 0.3332, 0.7768], ["O", 0.0057, 0.1797, 0.5113], ["Si", 0.3795, 0.9092, 0.6423], ["O", 0.9785, 0.4744, 0.9203], ["Si", 0.7037, 0.8189, 0.7387], ["O", 0.3858, 0.3901, 0.4124], ["O", 0.3162, 0.5705, 0.6014], ["O", 0.4859, 0.0626, 0.8439], ["O", 0.2026, 0.3179, 0.5287], ["Si", 0.0268, 0.8753, 0.8107], ["O", 0.1869, 0.7216, 0.4514], ["Si", 0.7366, 0.0712, 0.6156], ["O", 0.2925, 0.9603, 0.9588], ["O", 0.3771, 0.4191, 0.7036], ["O", 0.6874, 0.8169, 0.7866], ["O", 0.2192, 0.5098, 0.4847], ["O", 0.6955, 0.2034, 0.4338], ["O", 0.9922, 0.366, 0.7205], ["O", 0.1481, 0.7454, 0.6358], ["Si", 0.6482, 0.5583, 0.5493], ["O", 0.603, 0.9157, 0.7193], ["O", 0.3817, 0.5767, 0.7631], ["O", 0.6048, 0.5149, 0.8999], ["O", 0.4916, 0.9472, 0.9132], ["O", 0.1778, 0.1124, 0.5674], ["O", 0.0299, 0.5784, 0.5801], ["O", 0.0217, 0.69, 0.959], ["Si", 0.8898, 0.8997, 0.5746], ["O", 0.2288, 0.9999, 0.7579], ["Si", 0.2161, 0.7276, 0.8665], ["Si", 0.167, 0.1012, 0.7892], ["O", 0.6235, 0.6268, 0.9875], ["O", 0.6224, 0.1614, 0.6082], ["O", 0.863, 0.8568, 0.4197], ["Si", 0.9761, 0.8464, 0.7213], ["O", 0.9896, 0.4273, 0.7964], ["O", 0.1892, 0.4459, 0.7534], ["Nb", 0.4437, 0.2085, 0.8137], ["O", 0.1003, 0.1616, 0.6383], ["O", 0.7829, 0.067, 0.4911], ["Si", 0.7507, 0.9049, 0.8202], ["Si", 0.6445, 0.0518, 0.699], ["O", 0.8721, 0.3715, 0.4164], ["O", 0.6903, 0.6826, 0.7204], ["O", 0.7361, 0.6584, 0.4425], ["Si", 0.9788, 0.229, 0.6197], ["Si", 0.5616, 0.3547, 0.504], ["O", 0.8006, 0.4706, 0.9698], ["O", 0.3728, 0.8718, 0.4267], ["O", 0.4127, 0.7753, 0.6233], ["O", 0.0577, 0.9387, 0.6914], ["O", 0.2738, 0.1496, 0.8182], ["Si", 0.6286, 0.5807, 0.4643], ["Si", 0.4113, 0.6629, 0.801], ["O", 0.8893, 0.8557, 0.8279], ["Si", 0.2214, 0.1073, 0.6145], ["O", 0.0364, 0.8194, 0.7646], ["O", 0.1228, 0.8086, 0.8398], ["Nb", 0.1515, 0.5862, 0.6183], ["O", 0.8008, 0.5491, 0.5494], ["O", 0.6006, 0.4171, 0.5462], ["Si", 0.8408, 0.4078, 0.7954], ["Si", 0.0419, 0.842, 0.6536], ["O", 0.951, 0.9656, 0.5361], ["Si", 0.6892, 0.1823, 0.936], ["O", 0.7802, 0.4976, 0.762], ["O", 0.6199, 0.4494, 0.7058], ["O", 0.9712, 0.744, 0.6845], ["O", 0.378, 0.3748, 0.9835], ["O", 0.0834, 0.4999, 0.6607], ["O", 0.9724, 0.2896, 0.9675], ["Si", 0.9577, 0.4333, 0.6801], ["Si", 0.6574, 0.1188, 0.4708], ["O", 0.7652, 0.4355, 0.836], ["Si", 0.3788, 0.871, 0.932], ["O", 0.8783, 0.8753, 0.9841], ["O", 0.8366, 0.264, 0.7831], ["O", 0.6504, 0.1204, 0.8946], ["O", 0.5079, 0.5913, 0.4365], ["Si", 0.5725, 0.0058, 0.8777], ["O", 0.7343, 0.0216, 0.6616], ["O", 0.6437, 0.4315, 0.4706], ["O", 0.8437, 0.5252, 0.6864], ["O", 0.6665, 0.9023, 0.86], ["O", 0.4802, 0.0041, 0.6279], ["O", 0.5608, 0.0161, 0.4535], ["Si", 0.931, 0.0566, 0.4983], ["Nb", 0.3857, 0.9371, 0.7463], ["Si", 0.0811, 0.577, 0.9332], ["O", 0.1303, 0.1208, 0.9869], ["O", 0.0267, 0.2976, 0.5794], ["O", 0.1385, 0.6293, 0.8922], ["O", 0.4164, 0.3762, 0.4972], ["O", 0.4799, 0.3325, 0.8529], ["O", 0.3445, 0.1852, 0.6234], ["O", 0.0275, 0.5415, 0.4388], ["Si", 0.4519, 0.635, 0.6151], ["O", 0.8686, 0.1386, 0.608], ["Si", 0.2704, 0.3704, 0.4897], ["O", 0.7864, 0.2886, 0.9222], ["Si", 0.4941, 0.1657, 0.6372], ["O", 0.7553, 0.9527, 0.5858], ["Si", 0.3365, 0.4416, 0.7493], ["Si", 0.0712, 0.3616, 0.7613], ["Si", 0.1135, 0.6053, 0.4712], ["O", 0.5676, 0.6236, 0.5844], ["O", 0.4585, 0.0715, 0.7643], ["O", 0.9767, 0.8983, 0.6148], ["Si", 0.9279, 0.6286, 0.5467], ["O", 0.44, 0.7671, 0.9604], ["O", 0.9944, 0.0148, 0.4563], ["O", 0.4177, 0.8026, 0.782], ["O", 0.5275, 0.1311, 0.6854], ["Nb", 0.5961, 0.467, 0.8517], ["O", 0.5338, 0.6056, 0.8218], ["O", 0.5903, 0.2095, 0.5025], ["O", 0.015, 0.638, 0.5072], ["O", 0.6123, 0.6351, 0.509], ["Si", 0.5008, 0.4307, 0.6765], ["O", 0.7222, 0.1262, 0.7318]]}, "definitions": "The barrier for holes is the channel's valence edge less the insulator's, and that for electrons is the insulator's conduction edge less the channel's. By our own rule, the glass's valence edge passes over one filled level for every 20 anions, which in oxides usually puts it 0.2 to 0.7 eV under the highest, and with nitrogen can put it further. Its conduction edge passes over up to as many empty levels that are spread over fewer than ten atoms.", "run_times": ["r²SCAN and HSE06 on the channel's crystal in our DFT code (8 atoms): 26 s on 16 vCPUs (Intel Xeon).", "melt, quench and vibrations of the glass with PET-MAD, 6 runs (113 atoms): 2,603 to 3,051 s each on 4 vCPUs (AMD EPYC).", "r²SCAN relaxation of the glass in our DFT code, 6 runs (113 atoms): 96 to 999 s each on 16 vCPUs (AMD EPYC, Intel Xeon).", "levels of the glass in our DFT code, once with HSE06 and twice with dielectric-dependent PBE0, 6 runs (113 atoms): 192 to 512 s each on 16 vCPUs (AMD EPYC, Intel Xeon).", "melt and quench of the insulator on the channel with PET-MAD, 10 runs (229 atoms): 952 to 2,413 s each on 16 vCPUs (AMD EPYC).", "r²SCAN relaxation of the stack in our DFT code, 10 runs (229 atoms): 85 to 433 s each on 16 vCPUs (AMD EPYC, Intel Xeon)."]}